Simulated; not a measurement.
{"material": "amorphous SiO₂/largely crystalline HfO₂ with an oxide layer of 75% Sm and 25% Ta", "family": "dipole layers between amorphous silica and largely crystalline hafnia", "design": {"dopant": "Sm", "codopant": "Ta", "share": 25}, "added_cations_1e14_per_cm2": {"Sm": 5.44, "Ta": 1.81}, "method": "Learned potentials made this structure. NEP89 quenched the two films, and PET-MAD relaxed them, and then, with every mass set to 25 u, melted the middle of the stack at 5000 K, held it at 3200 K for 4.5 ps, cooled it to 1400 K in 9 ps and then to 100 K, and relaxed it. r²SCAN in our DFT code at 500 eV (PAW, Γ point, dipole correction) then relaxed it for up to 12 steps, towards 0.12 eV/Å. Atoms tagged 0 stayed where the potentials put them, and those tagged 2 moved as one body. The undoped stacks' and crystalline oxides' values were calculated beforehand in our DFT code, with the same PAW files. A threshold shift is the vacuum step of a blank, which is the same stack with a layer of HfO₂, less this stack's. The learned potential is poor for open 4f shells, so it melted Y in place of Sm, and only the DFT relaxation tells the two apart. There Sm is trivalent, with its 4f electrons held in the core, so their levels are left out of the gap.", "check_against_measurements": "This method missed its check: for six elements, differences between mean shifts were 0.32 V off, where 0.25 was allowed and predicting no change gives 0.44. That supports a large change's direction, and not its size. The other quantities are unchecked. No measured shift was compared for Sm.", "limits": "There is no silicon channel, gate metal or fixed charge, and the layer was put at the interface by hand. The potentials have no explicit long-range electrostatics. PET-MAD's energies favour large dipoles more than r²SCAN's do, so it probably exaggerates differences between layers. The slab's free faces can set its gap. The melt's height is fixed by an assumed volume for each oxide, which the added thickness mostly repeats.", "note": "This is one small glass. Its step scatters from glass to glass by 0.6 to 1.2 V, depending on the layer, so only the mean of many is a prediction. A state's shares are as our DFT code divides it among the atoms, and another division would give other shares.", "caution": "Some of these results are doubtful; see the notes after them.", "zero_of_the_shifts": "The blank only adds HfO₂ to HfO₂, which should shift nothing, yet its vacuum step lies 0.26 ± 0.05 V from that of the stack with no layer, for an unknown cause. So the zero of these shifts is unsure by about that much, and those from the blank were mostly more negative than the measured ones.", "threshold_shift_of_all_cells_V": {"mean": -0.351, "standard_error": 0.07, "cells": 128, "mean_from_the_stack_with_no_layer": -0.087}, "r2SCAN": {"vacuum_step_hafnia_less_silica_eV": -1.165, "slab_gap_eV": 4.422, "highest_filled_state_shares": {"Si": 0.01, "O": 0.94, "Hf": 0.04, "Ta": 0.0, "Sm": 0.01}, "lowest_empty_state_shares": {"Si": 0.0, "O": 0.43, "Hf": 0.54, "Ta": 0.0, "Sm": 0.03}, "threshold_shift_V": -0.927, "largest_force_left_eV_per_angstrom": 0.22, "dopants": {"Sm": {"effective_coordination_number": 5.72, "oxygen_bond_angstrom": 2.335, "share_of_its_oxygens_on_Si": 0.33, "share_of_its_oxygens_on_Hf": 0.59}, "Ta": {"effective_coordination_number": 4.71, "oxygen_bond_angstrom": 1.917, "share_of_its_oxygens_on_Si": 0.22, "share_of_its_oxygens_on_Hf": 0.33}}, "Si_O_Si_bridges": 42, "oxygens_on_one_Si": 12, "O_O_bonds": 0}, "structure_from_the_learned_potentials": {"cell_angstrom": [10.5, 10.5, 30.0], "elements": "Si O Si Si Si O O O O Si O O Si O O O O O Si O O Si O O Si Si O Si O Si O O O O Si O O Si O Si O O O Si Si O Si Si Si O Si O O O Si O O O O O O O O Si O O O O O Si O O O Hf Hf Hf Hf Hf Hf O Hf O Hf O O O O O Hf Hf O O O O Hf O O O Hf O O O O O Hf O O O O Hf Hf Hf Hf O O O O O O O O Hf O Hf O O O Hf O O O O Hf O O O O Hf O Hf O O Hf O Ta O O Sm Sm O O Sm Sm O Ta O O Sm O O O O Sm O O O", "tags": "1111011000111011111000110010011000100100011110010011110001100100001101111212212111112121222112222111121212112122121122111121122111221122222212221111111111111111111111", "positions_angstrom": [[8.522, 8.768, 12.254], [9.538, 10.044, 12.226], [5.822, 9.252, 11.241], [2.239, 7.171, 9.782], [8.864, 7.868, 6.631], [10.436, 1.915, 11.981], [1.653, 5.836, 10.538], [5.533, 2.681, 6.968], [7.373, 4.471, 6.328], [2.384, 2.802, 9.184], [2.365, 10.453, 12.505], [9.285, 4.04, 10.674], [5.66, 4.84, 11.964], [10.433, 10.126, 8.859], [3.215, 9.95, 9.984], [8.77, 1.135, 10.131], [8.747, 8.033, 10.813], [3.474, 1.969, 10.054], [7.722, 7.525, 9.656], [9.747, 3.645, 5.68], [7.304, 3.575, 8.773], [9.928, 2.061, 6.06], [6.631, 6.007, 12.478], [8.69, 7.938, 13.616], [4.35, 5.27, 9.088], [6.373, 3.944, 7.479], [2.095, 8.099, 11.128], [0.784, 9.171, 7.847], [3.167, 4.187, 8.969], [1.32, 5.764, 12.17], [2.374, 5.959, 13.389], [6.188, 0.344, 5.95], [8.029, 0.079, 7.795], [1.421, 7.861, 8.533], [0.173, 3.315, 11.161], [2.064, 2.247, 7.721], [4.922, 0.519, 8.302], [6.914, 2.65, 13.292], [10.311, 8.581, 6.71], [8.949, 4.845, 6.461], [3.718, 6.763, 9.168], [1.018, 4.114, 12.254], [7.022, 9.366, 12.292], [8.485, 4.563, 9.322], [4.304, 0.615, 9.765], [1.906, 10.106, 7.164], [2.13, 1.106, 6.587], [9.091, 1.008, 11.725], [5.07, 1.144, 6.802], [5.334, 5.141, 7.82], [2.984, 9.388, 11.515], [4.455, 8.791, 11.967], [5.553, 0.292, 10.742], [7.746, 5.911, 9.79], [7.746, 10.481, 6.189], [3.649, 1.097, 6.004], [9.071, 6.394, 5.956], [5.136, 5.035, 10.458], [6.506, 3.428, 11.932], [9.815, 1.931, 7.689], [0.899, 1.515, 5.589], [5.771, 1.787, 14.033], [9.45, 4.824, 8.018], [9.256, 0.728, 8.628], [8.181, 7.773, 8.116], [7.981, 8.925, 5.75], [4.436, 4.51, 12.965], [8.025, 1.601, 12.746], [8.751, 1.072, 5.472], [1.635, 10.067, 16.291], [6.31, 8.263, 10.01], [0.952, 2.925, 9.844], [3.483, 6.246, 18.825], [6.998, 9.122, 24.099], [7.044, 4.934, 20.221], [8.748, 6.538, 23.0], [5.246, 1.287, 22.997], [5.378, 2.232, 18.996], [5.246, 6.536, 23.001], [8.693, 8.351, 16.813], [8.909, 2.649, 18.257], [1.437, 8.49, 16.691], [7.568, 10.12, 17.205], [8.75, 4.114, 16.86], [1.745, 10.417, 24.468], [6.903, 0.878, 18.791], [0.001, 5.13, 22.52], [1.708, 6.305, 20.882], [10.497, 9.125, 24.1], [1.746, 6.537, 23.004], [10.493, 10.379, 22.515], [1.765, 1.128, 20.8], [10.244, 1.433, 19.28], [3.495, 10.374, 22.513], [10.497, 3.873, 24.101], [6.998, 2.4, 22.709], [1.744, 2.723, 24.525], [5.339, 6.238, 20.845], [8.775, 7.38, 18.663], [10.441, 6.181, 18.632], [6.978, 3.52, 18.602], [8.748, 7.974, 24.527], [1.788, 9.142, 20.516], [5.246, 10.415, 24.47], [6.852, 10.225, 20.482], [10.498, 7.655, 22.709], [7.235, 8.856, 18.949], [5.197, 9.066, 20.713], [8.745, 10.416, 24.474], [3.491, 10.21, 20.305], [8.748, 1.287, 22.999], [3.497, 9.123, 24.098], [0.062, 10.33, 20.459], [1.746, 7.977, 24.528], [0.404, 3.321, 17.735], [9.989, 8.796, 19.328], [6.999, 10.373, 22.514], [3.496, 7.649, 22.712], [3.612, 9.024, 18.678], [8.675, 0.504, 20.969], [9.766, 5.85, 15.197], [4.661, 1.219, 15.52], [10.496, 2.407, 22.706], [1.597, 2.078, 18.871], [7.029, 6.156, 18.59], [6.998, 7.65, 22.71], [8.744, 5.165, 24.471], [3.439, 5.1, 20.4], [8.95, 3.847, 20.1], [4.747, 5.191, 15.617], [5.247, 2.723, 24.524], [3.493, 5.122, 22.518], [0.048, 5.084, 20.336], [5.335, 1.117, 20.827], [6.994, 5.124, 22.516], [3.496, 2.4, 22.71], [5.245, 5.164, 24.474], [3.495, 3.872, 24.101], [8.748, 2.724, 24.527], [1.744, 1.289, 22.996], [5.051, 3.836, 20.158], [5.247, 7.974, 24.524], [6.997, 3.871, 24.099], [1.746, 5.166, 24.48], [0.094, 4.29, 16.0], [8.632, 1.199, 16.898], [5.183, 2.545, 16.927], [10.223, 8.02, 15.199], [1.771, 7.748, 18.822], [5.92, 10.307, 16.223], [3.155, 2.729, 14.678], [5.222, 7.614, 19.082], [8.591, 5.655, 13.239], [1.47, 0.541, 17.553], [3.354, 4.652, 14.54], [0.135, 2.979, 14.774], [10.44, 6.468, 12.493], [1.463, 1.331, 13.87], [3.55, 1.404, 18.942], [8.698, 6.355, 20.723], [7.465, 3.795, 14.337], [1.875, 4.946, 15.87], [6.587, 4.253, 16.39], [1.794, 3.886, 19.973], [2.962, 0.114, 15.47], [0.493, 10.218, 15.099]]}, "structure_after_r2SCAN": {"cell_angstrom": [10.5, 10.5, 30.0], "elements": "Si O Si Si Si O O O O Si O O Si O O O O O Si O O Si O O Si Si O Si O Si O O O O Si O O Si O Si O O O Si Si O Si Si Si O Si O O O Si O O O O O O O O Si O O O O O Si O O O Hf Hf Hf Hf Hf Hf O Hf O Hf O O O O O Hf Hf O O O O Hf O O O Hf O O O O O Hf O O O O Hf Hf Hf Hf O O O O O O O O Hf O Hf O O O Hf O O O O Hf O O O O Hf O Hf O O Hf O Ta O O Sm Sm O O Sm Sm O Ta O O Sm O O O O Sm O O O", "tags": "1111011000111011111000110010011000100100011110010011110001100100001101111212212111112121222112222111121212112122121122111121122111221122222212221111111111111111111111", "positions_angstrom": [[8.535, 8.734, 12.245], [9.578, 10.005, 12.234], [5.853, 9.248, 11.215], [2.233, 7.152, 9.757], [8.864, 7.868, 6.631], [10.446, 1.876, 11.917], [1.573, 5.832, 10.48], [5.533, 2.681, 6.968], [7.373, 4.471, 6.328], [2.384, 2.802, 9.184], [2.441, 10.342, 12.529], [9.275, 4.032, 10.676], [5.566, 4.782, 11.966], [10.433, 10.126, 8.859], [3.231, 9.907, 9.975], [8.749, 1.106, 10.12], [8.782, 8.029, 10.786], [3.45, 1.939, 10.048], [7.742, 7.525, 9.649], [9.747, 3.645, 5.68], [7.304, 3.575, 8.773], [9.928, 2.061, 6.06], [6.415, 5.999, 12.56], [8.625, 7.814, 13.53], [4.35, 5.27, 9.088], [6.373, 3.944, 7.479], [2.131, 8.04, 11.126], [0.784, 9.171, 7.847], [3.167, 4.187, 8.969], [1.352, 5.781, 12.128], [2.47, 5.964, 13.276], [6.188, 0.344, 5.95], [8.029, 0.079, 7.795], [1.421, 7.861, 8.533], [0.169, 3.296, 11.155], [2.064, 2.247, 7.721], [4.922, 0.519, 8.302], [6.846, 2.538, 13.182], [10.311, 8.581, 6.71], [8.949, 4.845, 6.461], [3.718, 6.763, 9.168], [0.943, 4.161, 12.245], [7.065, 9.396, 12.241], [8.483, 4.558, 9.316], [4.295, 0.595, 9.761], [1.906, 10.106, 7.164], [2.13, 1.106, 6.587], [9.107, 0.958, 11.7], [5.07, 1.144, 6.802], [5.334, 5.141, 7.82], [3.042, 9.315, 11.5], [4.509, 8.729, 11.934], [5.544, 0.285, 10.738], [7.773, 5.908, 9.838], [7.746, 10.481, 6.189], [3.649, 1.097, 6.004], [9.071, 6.394, 5.956], [5.134, 5.027, 10.444], [6.582, 3.475, 11.869], [9.815, 1.931, 7.689], [0.899, 1.515, 5.589], [5.643, 1.65, 13.762], [9.45, 4.824, 8.018], [9.256, 0.728, 8.628], [8.181, 7.773, 8.116], [7.981, 8.925, 5.75], [4.332, 4.254, 12.86], [8.013, 1.539, 12.682], [8.751, 1.072, 5.472], [1.648, 9.688, 16.274], [6.334, 8.26, 9.986], [0.953, 2.952, 9.835], [3.503, 5.773, 18.516], [7.041, 8.689, 23.796], [7.111, 4.53, 19.978], [8.791, 6.105, 22.697], [5.289, 0.854, 22.694], [5.408, 1.811, 18.749], [5.289, 6.103, 22.698], [8.799, 8.008, 16.535], [8.932, 2.183, 18.054], [1.703, 8.056, 16.328], [7.624, 9.729, 16.867], [8.777, 3.739, 16.796], [1.788, 9.984, 24.166], [6.934, 0.451, 18.473], [0.044, 4.697, 22.218], [1.732, 5.881, 20.587], [10.54, 8.692, 23.797], [1.789, 6.104, 22.702], [10.537, 9.946, 22.213], [1.851, 0.712, 20.523], [10.291, 1.173, 19.168], [3.538, 9.941, 22.21], [10.54, 3.44, 23.799], [7.041, 1.966, 22.407], [1.788, 2.29, 24.222], [5.38, 5.807, 20.546], [8.82, 6.987, 18.274], [10.437, 5.693, 18.27], [7.032, 3.065, 18.465], [8.791, 7.541, 24.224], [1.855, 8.718, 20.309], [5.289, 9.982, 24.167], [6.9, 9.79, 20.168], [10.541, 7.222, 22.407], [7.308, 8.446, 18.626], [5.238, 8.649, 20.413], [8.788, 9.983, 24.171], [3.525, 9.806, 20.008], [8.791, 0.854, 22.696], [3.54, 8.69, 23.795], [0.135, 9.909, 20.122], [1.79, 7.544, 24.225], [0.501, 2.781, 17.333], [10.034, 8.3, 19.107], [7.042, 9.94, 22.211], [3.539, 7.216, 22.409], [3.654, 8.676, 18.366], [8.725, 0.018, 20.647], [9.484, 5.543, 15.084], [4.671, 0.993, 15.327], [10.54, 1.974, 22.404], [1.641, 1.695, 18.636], [7.095, 5.695, 18.252], [7.041, 7.216, 22.408], [8.787, 4.732, 24.168], [3.461, 4.67, 20.109], [8.999, 3.445, 19.879], [4.631, 5.062, 15.542], [5.29, 2.29, 24.221], [3.536, 4.689, 22.215], [0.055, 4.697, 20.054], [5.377, 0.692, 20.529], [7.038, 4.69, 22.213], [3.539, 1.967, 22.407], [5.288, 4.731, 24.171], [3.539, 3.438, 23.798], [8.792, 2.291, 24.224], [1.787, 0.856, 22.693], [5.036, 3.407, 19.879], [5.29, 7.541, 24.222], [7.04, 3.438, 23.796], [1.79, 4.733, 24.178], [-0.02, 4.051, 15.848], [8.751, 0.765, 16.663], [5.229, 2.268, 16.711], [10.547, 7.542, 14.772], [1.782, 7.34, 18.524], [5.98, 10.066, 15.875], [3.089, 2.614, 14.66], [5.258, 7.199, 18.718], [8.473, 5.448, 13.01], [1.333, -0.223, 17.752], [3.279, 4.522, 14.462], [-0.058, 2.862, 14.517], [10.546, 6.559, 12.61], [1.362, 1.137, 13.93], [3.574, 1.021, 18.591], [8.73, 5.936, 20.437], [7.387, 3.619, 14.274], [1.686, 4.904, 15.615], [6.578, 4.118, 16.347], [1.796, 3.481, 19.679], [2.897, 0.04, 15.6], [0.499, 9.92, 15.115]]}, "notes_on_the_results": {"known_limit": "Where our DFT code holds a lanthanide's 4f shell in the core, it uses pslibrary's PAW files with an added f projector. That projector was set by agreement with VASP, so a repeat in VASP isn't wholly independent. "}, "run_times": ["melt and quench of 2 cells with the learned potential PET-MAD, 64 runs (166 atoms): 3,091 to 5,809 s each on 4 vCPUs (AMD EPYC, Intel Xeon).", "r²SCAN relaxation in our DFT code, 128 runs (166 atoms): 147 to 1,119 s each on 16 vCPUs (AMD EPYC, Intel Xeon).", "HSE06 single point in our DFT code, 4 runs (166 atoms): 480 to 665 s each on 16 vCPUs (AMD EPYC)."]}